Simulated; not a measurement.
{"series": "On bare amorphous HfO₂, one Hf atom takes 2 of an anionic ligand", "what_changes": "the ligand", "about": "These values are gathered from the members' own records, and the series may have further members that aren't given here. A pair of members is compared in the methods that have both. The methods disagree on it if two put it in opposite orders, each by more than any stated margin, and it's otherwise too close to tell if one is within that margin. Signs are counted likewise. A percentage is null where the mean size is within the margin. Agreement between methods doesn't show that they're right.", "quantities": [{"quantity": "the energy to take up the last ligand from its acid, in eV", "methods_and_checks": ["A model of a step in thermal atomic layer etching. Materials and reagents are varied systematically, so this pair needn't be a known or workable etch. Each value is the energy of its equation's right side less the left, so a large positive one is a very unfavourable step. What isn't in square brackets is a gas. Each gas is the one written molecule, though some would condense or form dimers, as those of Al and Ga do strongly. Plane-wave PAW DFT, with no zero-point terms. Learned potentials proposed the structures, r²SCAN+rVV10 converged them, and any other method is a single point on those. RPBE has no dispersion term, so can put a state that dispersion binds, as it does a large adsorbed molecule, far too high. This sort missed our check against whether acetylacetone etches oxide powders continuously, a little or not at all, which tests only an order. Over 9 cases, the energy of an atom's whole removal from one flat face in r²SCAN+rVV10 put 7 of 20 like pairs (35%) in the measured order, where the mark was 75% and chance gives 50%. So these energies alone don't tell which oxides an acid etches. No other acid was tested. Split afterwards, 4 of 6 pairs of one valence were right, but only 3 of the other 14. The likely reason is that these energies lack the entropy of the gas that is used up, and so favour a metal that takes more ligands. With two or more ligands on the atom, one search alone can miss a far lower form. "], "members": [{"member": "CF₃COO", "note": "[Hf with 1 CF₃COO, 1 H] + CF₃COOH → [Hf with 2 CF₃COO, 2 H]. By a learned potential, the surface with 2 CF₃COO on its Hf atom and 2 H on its O atoms is metastable by about 0.4 eV. Its own record lists a doubt.", "r²SCAN+rVV10": -2.17, "HSE06-D3(BJ)": -2.04, "rev-vdW-DF2": -1.77, "ωB97M-V": -2.22}, {"member": "CH₃COO", "note": "[Hf with 1 CH₃COO, 1 H] + CH₃COOH → [Hf with 2 CH₃COO, 2 H]. By a learned potential, the surface with 2 CH₃COO on its Hf atom and 2 H on its O atoms is metastable by about 0.2 eV. Its own record lists a doubt.", "r²SCAN+rVV10": -1.95, "HSE06-D3(BJ)": -1.87, "rev-vdW-DF2": -1.58, "RPBE": -0.58, "ωB97M-V": -1.95}, {"member": "HCOO", "note": "[Hf with 1 HCOO, 1 H] + HCOOH → [Hf with 2 HCOO, 2 H]. By a learned potential, the surface with 2 HCOO on its Hf atom and 2 H on its O atoms is metastable by about 0.5 eV. Its own record lists a doubt.", "r²SCAN+rVV10": -1.9, "HSE06-D3(BJ)": -1.77, "rev-vdW-DF2": -1.54, "RPBE": -0.41, "ωB97M-V": -1.96}, {"member": "Me₂amd", "note": "[Hf with 1 Me₂amd, 1 H] + H(Me₂amd) → [Hf with 2 Me₂amd, 2 H]. With 2 Me₂amd, 1 of the surface's own O has changed site. That state's energy includes this, on which the methods can differ much. Me₂amd is N,N'-dimethylacetamidinate. By a learned potential, the surface with 2 Me₂amd on its Hf atom and 2 H on its O atoms is metastable by about 0.9 eV. Its own record lists a doubt.", "r²SCAN+rVV10": -0.48, "HSE06-D3(BJ)": -0.51, "rev-vdW-DF2": -0.23, "RPBE": 1.34, "ωB97M-V": -0.52}, {"member": "OCH₃", "note": "[Hf with 1 OCH₃, 1 H] + CH₃OH → [Hf with 2 OCH₃, 2 H]. With 2 OCH₃, 1 of the surface's own O has changed site. That state's energy includes this, on which the methods can differ much. Its own record lists a doubt.", "r²SCAN+rVV10": -1.61, "HSE06-D3(BJ)": -1.52, "rev-vdW-DF2": -1.36, "RPBE": -0.47, "ωB97M-V": -1.6}, {"member": "acac", "note": "[Hf with 1 acac, 1 H] + Hacac → [Hf with 2 acac, 2 H]. acac is acetylacetonate. By a learned potential, the surface with 2 acac on its Hf atom and 2 H on its O atoms is metastable by about 0.7 eV. Its own record lists a doubt.", "r²SCAN+rVV10": -1.61, "HSE06-D3(BJ)": -1.61, "rev-vdW-DF2": -1.2, "RPBE": 0.51, "ωB97M-V": -1.78}, {"member": "acnac", "note": "[Hf with 1 acnac, 1 H] + Hacnac → [Hf with 2 acnac, 2 H]. acnac is 4-iminopent-2-en-2-olate. By a learned potential, the surface with 2 acnac on its Hf atom and 2 H on its O atoms is metastable by about 0.6 eV. Its own record lists a doubt.", "r²SCAN+rVV10": -1.46, "HSE06-D3(BJ)": -1.5, "rev-vdW-DF2": -1.05, "RPBE": 0.8, "ωB97M-V": -1.67}, {"member": "hfac", "note": "[Hf with 1 hfac, 1 H] + Hhfac → [Hf with 2 hfac, 2 H]. hfac is hexafluoroacetylacetonate. By a learned potential, the surface with 1 hfac on its Hf atom and 1 H on its O atoms is metastable by about 1.4 eV. Its own record lists a doubt.", "r²SCAN+rVV10": -1.93, "HSE06-D3(BJ)": -1.56, "rev-vdW-DF2": -1.27, "RPBE": 0.97, "ωB97M-V": -2.0}, {"member": "tfac", "note": "[Hf with 1 tfac, 1 H] + Htfac → [Hf with 2 tfac, 2 H]. tfac is trifluoroacetylacetonate. By a learned potential, the surface with 2 tfac on its Hf atom and 2 H on its O atoms is metastable by about 0.4 eV. Its own record lists a doubt.", "r²SCAN+rVV10": -1.93, "HSE06-D3(BJ)": -1.79, "rev-vdW-DF2": -1.39, "RPBE": 0.59, "ωB97M-V": -2.11}]}]}